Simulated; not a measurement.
{"formula": "Ti2Co3Zn", "space_group": "P4/mmm", "property": "magnetic moments under pressure", "method": {"name": "r²SCAN, from cells of slightly less and more volume with the shape and atoms relaxed, at 0 K", "program": "dft", "known_error": "In our tests of r²SCAN on three strongly magnetic metals, the net moment's fall with pressure was within 12% of the measured one in two of them, but three times too small in YFe₂, and in 29 crystals whose d ln m/d ln V was 1 or more, another meta-GGA found no magnetic order in half, and typically differed by a factor of two in the rest."}, "notes": ["The remaining notes are on the crystal's structure and ground state.", "r²SCAN puts the magnetic metals Cr, Fe and Co too low in energy beside many of their compounds, so one that has been made can seem unstable, most of all where that element is among its competing phases.", "r²SCAN can give a metal moments that are too large, or that the real one lacks, and can choose the wrong order."], "caution": "The crystal's structure or ground state is in some doubt; see the notes after the results.", "structure": {"cell": {"a": 2.991, "c": 8.526}, "sites": [["Ti", "2g", 0, 0, 0.1751], ["Co", "1c", 0.5, 0.5, 0], ["Co", "2h", 0.5, 0.5, 0.3343], ["Zn", "1b", 0, 0, 0.5]], "relaxed_in": "r²SCAN", "starting_structure": "a calculated one from the Alexandria database"}, "values": {"log_moment_slope_with_log_volume": 2.22, "hydrostatic_bulk_modulus_GPa": 158}, "ground_state": {"method": "r²SCAN", "program": "dft", "energy_above_hull_meV_per_atom": 28, "magnetic_order": "antiferromagnetic", "kind_of_order_is_decided_in_this_method": false}, "notes_on_the_results": {"notes": ["With 2% less and more volume (steps of 0.02 in ln V), and the shape and atoms relaxed, in the same magnetic order, the pressure changes by +3.30 and −3.00 GPa, which is a bulk modulus of 158 GPa. Each 1% of volume changes a by 0.32% and c by 0.37%.", "The integral of the spin density's size, which is 0.82 μB per atom, changes by −4.45% when squeezed and by +4.41% when stretched, so d ln m/d ln V is 2.22.", "The remaining notes are on the crystal's structure and ground state.", "The magnetic order is undecided, since the lowest states are too close to rank with confidence."]}, "run_times": {"this_property": ["r²SCAN relaxation in a fixed cell, 7 runs (12 atoms, 576 k-points, spin-polarised): from 12 s (1 step) to 31 s (4 steps) on 16 vCPUs (AMD EPYC), summing to 2.3 min."]}}